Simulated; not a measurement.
{"formula": "AuAsSe", "space_group": "Pca2_1", "property": "Mössbauer parameters", "of": {"nucleus": "197Au"}, "method": {"name": "r²SCAN+rVV10", "program": "dft", "known_error": "Those of linear gold(I) were 11 to 38% too small, and those of square-planar gold(III) up to 1.9 mm/s off, most of all where the measured one is near zero."}, "notes": ["Spin–orbit coupling is left out, which can move the gradients at and beside Au. In our tests it moved some heavy elements' by next to nothing, and Bi's in Bi₂Se₃ by over half.", "The line was fitted to shifts from −1.47 to +2.45 mm/s, so one outside that range may be further off.", "The remaining notes are on the crystal's structure and ground state.", "The crystal lies 16 meV per atom above another structure of this formula, one from our own calculations in space group Pbca."], "caution": "The crystal's structure or ground state is in some doubt; see the notes after the results.", "structure": {"cell": {"a": 8.079, "b": 5.978, "c": 5.791}, "sites": [["Au", "4a", 0.0025, 0.2413, 0], ["As", "4a", 0.1003, 0.1348, 0.3932], ["Se", "4a", 0.0964, 0.6386, 0.1003]], "relaxed_in": "r²SCAN+rVV10", "starting_structure": "a calculated one from the Open Quantum Materials Database"}, "values": {"sites": {"Au": {"isomer_shift_mm_per_s": null, "quadrupole_splitting_mm_per_s": 2.59, "Vzz_1e21_V_per_m2": 24.3, "asymmetry": 0.21, "Vzz_axis": "at 89° to its shortest bond (to As)"}}}, "ground_state": {"method": "r²SCAN+rVV10", "program": "dft", "energy_above_hull_meV_per_atom": 16, "magnetic_order": "none"}, "notes_on_the_results": {"notes": ["The parameters are for atoms at rest. Velocities are for the γ ray of 77.3 keV. The splitting has the sign of eQVzz, for the ground level's tabulated quadrupole moment Q of +547 mb (Stone, IAEA, INDC(NDS)-0833, 2021).", "At Au the isomer shift comes out as +2.74 mm/s.", "By Löwdin's projections in the DFT code, Au's d orbitals hold 9.50 electrons, and dxy + dx²−y² − (dxz + dyz)/2 − dz² is −0.31, with z along the axis of Vzz. These counts move charge from anions to cations, so they compare only between sites with like neighbours, and to about 0.03 electron. A positive imbalance makes Vzz more positive, but uneven p orbitals, which aren't counted, often outweigh it.", "The isomer shift is against a source in Pt, from the density at the nucleus by a straight line that is fitted to the measured shifts of 12 sites. It misses those by nearly a fifth of their range, so the shift isn't given as a value.", "The remaining notes are on the crystal's structure and ground state.", "In r²SCAN+rVV10, a gap as narrow as this crystal's is often half the real one, or less."]}, "run_times": {"this_property": ["r²SCAN+rVV10 single point with electric field gradients (12 atoms, 150 k-points): 59 s on 4 vCPUs (Intel Xeon).", "r²SCAN+rVV10 single point (12 atoms, 150 k-points): 51 s on 4 vCPUs (AMD EPYC).", "Together these used 7.3 vCPU-minutes."]}}